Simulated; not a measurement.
{"formula": "NiSiTe", "space_group": "Pca2_1", "property": "Seebeck coefficient against doping and temperature", "of": {"carriers": "electrons"}, "method": {"name": "Boltzmann equation at a constant relaxation time, on HSE06's bands with spin–orbit coupling, as our own script fitted them to its levels and r²SCAN's", "program": "The DFT code and BoltzTraP2 26.3.1", "known_error": "In our tests on five undoped semimetals at 300 K, it had the wrong sign in two, and missed the measured coefficients by 8 to 79 μV/K, while it gave another, Fe₂VAl, a false gap of about 1 eV. In later tests with the DFT code on ScAs and WSi₂, whose bands overlap by over 1 eV, it had the right signs, and missed their small coefficients by up to 7 μV/K. Our only test on a doped crystal whose bands overlap by over 0.1 eV in r²SCAN was Cu₃SbSe₄, which is really a semiconductor, and there it missed measured coefficients by up to 370 μV/K."}, "notes": ["BoltzTraP2 interpolated the bands from 796 k-points that symmetry leaves distinct, and misses further points near the edges by about 6 meV.", "Each mass is that of one parabolic band with as many electrons and the same conductivity or Seebeck coefficient. Those are of the electrons alone, and count the undoped crystal's own among them.", "The values without an axis are for grains of all orientations side by side.", "While one sign of carrier conducts, the coefficient depends on how the relaxation time changes with energy, and not on its length. The second set of values has scattering in proportion to the density of states, which in doped crystals missed measurements by more, nearly always falling short, and sometimes had the wrong sign. Among undoped semimetals it had the measured sign in CoSi, NbP, NbAs, TaAs and ScAs, but on r²SCAN's bands not in Fe₂VAl.", "Doping only moves the Fermi level in the static crystal's bands, which is crude at 10²¹ per cm³. Phonon drag and polarons are left out, and whether the crystal can be so doped or so heated isn't calculated."], "caution": "Some of these results are doubtful; see the notes after them.", "structure": {"cell": {"a": 5.945, "b": 6, "c": 5.943}, "sites": [["Ni", "4a", 0.018, 0.2263, 0], ["Si", "4a", 0.1302, 0.1108, 0.364], ["Te", "4a", 0.1222, 0.6376, 0.1175]], "relaxed_in": "r²SCAN", "starting_structure": "a guess, made by putting other elements into a known structure and scaling its cell"}, "values": {"net_doping_per_cm3": [1e+18, 1e+19, 1e+20, 1e+21], "seebeck_coefficient_microvolt_per_K": {"300 K": [36, 35, 30, -19], "600 K": [61, 61, 53, -36], "900 K": [70, 69, 61, -44]}, "seebeck_coefficient_with_scattering_by_density_of_states_microvolt_per_K": {"300 K": [-2, -2, -5, 3], "600 K": [-9, -10, -13, 0], "900 K": [-11, -11, -13, -4]}, "seebeck_coefficient_by_axis_microvolt_per_K": {"a": {"300 K": [37, 36, 32, -13], "600 K": [60, 59, 53, -26], "900 K": [68, 67, 61, -30]}, "b": {"300 K": [40, 40, 36, -23], "600 K": [72, 72, 64, -44], "900 K": [85, 84, 76, -54]}, "c": {"300 K": [30, 29, 22, -21], "600 K": [52, 51, 41, -40], "900 K": [58, 57, 47, -50]}}, "conductivity_over_relaxation_time_1e18_per_ohm_m_s": {"300 K": [44, 43, 40, 50], "600 K": [48, 48, 45, 51], "900 K": [54, 54, 51, 53]}, "conductivity_over_relaxation_time_by_axis_1e18_per_ohm_m_s": {"a": {"300 K": [53, 52, 48, 54], "600 K": [57, 56, 52, 54], "900 K": [62, 62, 59, 56]}, "b": {"300 K": [40, 40, 36, 41], "600 K": [44, 44, 40, 42], "900 K": [50, 50, 47, 46]}, "c": {"300 K": [38, 38, 36, 56], "600 K": [43, 43, 41, 56], "900 K": [50, 50, 48, 57]}}, "undoped_seebeck_coefficient_microvolt_per_K": {"300 K": 36, "600 K": 61, "900 K": 70}, "undoped_seebeck_coefficient_with_scattering_by_density_of_states_microvolt_per_K": {"300 K": -2, "600 K": -9, "900 K": -11}, "undoped_seebeck_coefficient_by_axis_microvolt_per_K": {"a": {"300 K": 37, "600 K": 60, "900 K": 68}, "b": {"300 K": 40, "600 K": 72, "900 K": 85}, "c": {"300 K": 30, "600 K": 52, "900 K": 58}}, "undoped_conductivity_over_relaxation_time_1e18_per_ohm_m_s": {"300 K": 44, "600 K": 48, "900 K": 54}, "undoped_conductivity_over_relaxation_time_by_axis_1e18_per_ohm_m_s": {"a": {"300 K": 53, "600 K": 57, "900 K": 62}, "b": {"300 K": 40, "600 K": 44, "900 K": 50}, "c": {"300 K": 38, "600 K": 43, "900 K": 50}}, "undoped_carriers_of_each_sign_per_cm3": {"300 K": 2.5e+20, "600 K": 2.9e+20, "900 K": 3.6e+20}, "fermi_level_above_the_conduction_band_bottom_eV": {"300 K": [0.26, 0.26, 0.28, 0.56], "600 K": [0.28, 0.28, 0.3, 0.55], "900 K": [0.3, 0.3, 0.32, 0.53]}, "conductivity_mass_in_electron_masses": {"300 K": [0.45, 0.45, 0.45, 0.56], "600 K": [0.46, 0.46, 0.46, 0.57], "900 K": [0.48, 0.48, 0.49, 0.58]}, "seebeck_mass_in_electron_masses": {"300 K": [0.61, 0.61, 0.61, 0.63], "600 K": [0.6, 0.6, 0.61, 0.7], "900 K": [0.63, 0.63, 0.63, 0.79]}, "highest_power_factor_over_relaxation_time_1e10_W_per_m_K2_s": {"300 K": 1.7, "600 K": 6.6, "900 K": 10}, "doping_at_that_power_factor_per_cm3": {"300 K": 1e+21, "600 K": 1e+21, "900 K": 1e+21}, "seebeck_coefficient_at_that_power_factor_microvolt_per_K": {"300 K": -19, "600 K": -36, "900 K": -44}, "overlap_of_these_bands_eV": 0.46}, "ground_state": {"method": "r²SCAN", "program": "dft", "energy_above_hull_meV_per_atom": 220, "magnetic_order": "none"}, "notes_on_the_results": {"notes": ["The bands are r²SCAN's, corrected by a fit to HSE06's own levels at 50 k-points. Near the edges the fit misses a point that is left out of it by about 12 meV, on average.", "The bands have an overlap of 0.46 eV, against an overlap of 0.38 eV in r²SCAN with spin–orbit coupling. A narrow gap or an overlap can change much with the method, and these results with it. HSE06 was made self-consistent on a thin k-mesh, which can widen a narrow gap by about 0.05 eV.", "Within 0.3 eV of their bottom, the conduction bands have minima at a point near k = (0, 0.08, 0) (2 valleys, in one spin–orbit branch), at a point near k = (0, 0.1, 0) (2 valleys, in one spin–orbit branch, 0.02 eV higher) and at Γ (one valley, 0.20 eV higher). Here k is in the reciprocal axes of the conventional cell. Valleys with a barrier of under 15 meV between them count as one. Where the coupling parts the spins, a valley that is named for a point may lie beside it.", "If the real crystal has a gap, even HSE06 may leave it too narrow or closed, since the structure was relaxed without one, which can move the bonds that set it.", "The undoped crystal's own electrons and holes change the coefficient by 10 μV/K or more up to 10²⁰ per cm³ at 300 K, up to 10²⁰ at 600 K and up to 10²¹ at 900 K, and the second set's often at heavier doping and lower temperature too. Those values, of which some even have their sign reversed, hang on the overlap, and on giving electrons and holes the same relaxation time.", "The undoped values hang on the overlap, and the coefficient above all on the assumption that electrons and holes have the same relaxation time. At 300, 600 and 900 K the two sets disagree even in its sign, so the bands alone don't settle it.", "The highest power factor is sought among the dopings of 10¹⁷ to 10²¹ per cm³ that give the coefficient the carriers' own sign, and leave the Fermi level within 0.5 eV of the overlap. At 300, 600 and 900 K it is still rising at one of those limits. At 300, 600 and 900 K its coefficient is under 100 μV/K in size, so the carriers' own conduction of heat would leave a poor thermoelectric.", "The remaining notes are on the crystal's structure and ground state.", "Another structure of this formula, one built by analogy with a form of PtSiTe, in space group Pbca, lies 84 meV per atom below the crystal."]}, "run_times": {"this_property": ["r²SCAN+SOC single point with band energies, 13 runs (12 atoms, 250 k-points): from 30 s (bands at 8 k-points) to 2.1 min (bands at 86 k-points) on 16 vCPUs (Intel Xeon), summing to 16 min.", "Gaussian-process model of a hybrid's correction to the bands, 4 runs: 4 to 8 s each on 4 vCPUs (Intel Xeon), summing to 25 s.", "HSE06+SOC single point with band energies, 4 runs (12 atoms, 3×3×3 k-mesh, light settings): from 4.2 min (bands at 12 k-points) to 7.0 min (bands at 9 k-points) on 16 vCPUs (Intel Xeon), summing to 20 min.", "BoltzTraP2, band interpolation and Boltzmann transport (12 atoms, 20 bands, 796 irreducible k-points): 25 s on 4 vCPUs (Intel Xeon).", "BoltzTraP2, band interpolation and search for valleys (12 atoms, 20 bands, 796 irreducible k-points): 23 s on 4 vCPUs (Intel Xeon).", "Together these used 9.8 vCPU-hours."]}}